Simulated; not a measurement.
{"formula": "Y5Ga3", "space_group": "C2/m", "property": "vacancy", "of": {"defect": "Ga vacancy", "site": ["Ga", "8j", 0.1991, 0.2981, 0.7918], "charge": 0}, "method": {"name": "r²SCAN supercell, relaxed in a fixed cell", "program": "dft", "known_error": "In 25 pure metals the vacancy's energy was 0.3 eV from the measured one on average and up to 1.1 eV off; no alloy or metallic compound was checked, and of magnetic compounds only two oxides, whose O vacancies were 0.3 and 0.9 eV too high."}, "notes": ["It is in a ferromagnetic supercell of 48 atoms that repeats every 10.7 Å.", "In the compound the chemical potential of Ga is at most its element's, and wherever it is lower, the vacancy costs less by as much.", "An element's sites are numbered in the order in which the structure lists them."], "caution": "The crystal's structure or ground state is in some doubt; see the notes after the results.", "values": {"formation_energy_with_its_atom_put_in_its_element_eV": 2.24, "the_same_with_no_atom_moved_eV": 2.44, "element_as": "α-Ga (space group Cmce)", "change_of_net_moment_muB": -0.9}, "structure": {"cell": {"a": 8.623, "b": 14.749, "c": 6.603, "beta": 91.55}, "sites": [["Y", "4g", 0, 0.1445, 0], ["Y", "4h", 0, 0.1866, 0.5], ["Y", "4i", 0.2691, 0, 0.2824], ["Y", "8j", 0.1288, 0.3787, 0.228], ["Ga", "4i", 0.0886, 0, 0.6834], ["Ga", "8j", 0.1991, 0.2981, 0.7918]], "relaxed_in": "r²SCAN", "starting_structure": "a calculated one from the Materials Cloud three-dimensional crystals database, as copied in the data set Massive Atomic Diversity"}, "ground_state": {"method": "r²SCAN", "program": "dft", "energy_above_hull_meV_per_atom": 16, "magnetic_order": "ferromagnetic", "kind_of_order_is_decided_in_this_method": false}, "notes_on_the_results": {"notes": ["Of the sites that DFT relaxed, the cheapest is Ga2.", "Relaxing moves the nearest atoms: 8 Y by between 0.09 Å inwards and 0.25 Å outwards; 1 Ga by 0.13 Å outwards.", "One Y lies 8.2 Å away, about as far as the supercell reaches, yet its bond to one Ga, which is 6.6 Å from the defect, goes from 3.19 to 3.32 Å. So the distortion may be that of the defect and its copies together, and a lone one's may differ. A learned potential (PET-OMat) gave DFT its first guesses, and found no other low minimum by pushing the atoms around this vacancy. Also relaxed: Ga1, 0.20 eV higher (its largest move is Ga's 0.14 Å). That comparison is only on the relaxation's coarser k-points.", "The remaining notes are on the crystal's structure and ground state.", "Another structure of this formula, a measured one (COD 1528255) in space group P4/ncc, lies 6 meV per atom below the crystal.", "The magnetic order is undecided, since a rougher run with opposed spins, which are slight within the atomic spheres, ended near or below parallel spins and wasn't followed up. DFT often gives a metal weak moments that the real one lacks, so this one's may not be real."]}, "run_times": {"this_property": ["The learned potential PET-OMat, relaxations of a supercell with a vacancy (47 atoms, 2 defect positions): 28 s on 16 vCPUs (Intel Xeon).", "r²SCAN relaxation in a fixed cell, 3 runs (18 k-points, spin-polarised, 5 steps): from 9.4 min to 12 min (both of those: 47 atoms) on 16 vCPUs (Intel Xeon), summing to 32 min.", "r²SCAN single point, 4 runs (spin-polarised): from 81 s (16 atoms, 54 k-points) to 7.2 min (16 atoms, 441 k-points) on 16 vCPUs, summing to 17 min.", "r²SCAN single point, 2 runs (147 k-points, spin-polarised): 14 min (48 atoms) and 30 min (47 atoms) on 32 vCPUs (Intel Xeon).", "Together these used 37 vCPU-hours.", "Its runs, timed or not, include those on the perfect crystal, but not any shared ones behind its element's energy."]}}